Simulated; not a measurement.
{"formula": "PbMn2OsO8", "space_group": "Cmmm", "property": "relaxed structure and formation energy", "method": {"name": "r²SCAN+U (U = 1.7 eV on Mn)", "program": "our DFT code", "known_error": "On oxides and halides with a U in our tests, it missed measured formation enthalpies by 0.03 eV per atom and volumes by 1% on average. Its competing phases and elements may have used any of our builds. Put on one zero, their energies agreed within 0.13 meV per atom in nine of ten, but about one magnetic run in fifty ended in another state."}, "notes": ["A learned potential took the relaxation's first steps, and DFT finished it. No distortion of lower symmetry was looked for, except any that an order of spins or orbitals brings, so the crystal may be unstable against one.", "The values with spin–orbit coupling rest on a further run, with no atom moved and the spins started along c. All the others leave it out. In our tests on six compounds, our DFT code and VASP differed by 0.01 eV per atom on average in the coupling's effect on the formation energy.", "The hull is built from a list of measured and predicted phases of these elements, in the same method. Most of those were relaxed by a learned potential and then loosely by DFT, which in a few left the potential's cell as it was.", "The energies of the metals with a U, and of O₂, F₂ and Cl₂, each have a shift that is fitted to measured formation enthalpies.", "The states at the Fermi level are averaged over about 0.1 eV.", "A label such as O1 counts that element's sites, in the structure's order.", "The formation energy is relative to fcc Pb, Mn's fitted energy, hcp Os and O₂'s fitted energy.", "Our list of phases has no other structure of this formula, so none was compared.", "The magnetic orders were compared without spin–orbit coupling, which is strong on Os, and can change which is lowest.", "r²SCAN+U can choose the wrong magnetic order, or give one to a crystal that really has none."], "caution": "Some of these results are doubtful; see the notes after them.", "structure": {"cell": {"a": 6.464, "b": 6.379, "c": 6.492}, "sites": [["Pb", "2a", 0, 0, 0], ["Mn", "4l", 0, 0.5, 0.2554], ["Os", "2d", 0, 0, 0.5], ["O", "4g", 0.3228, 0, 0], ["O", "4h", 0.29, 0, 0.5], ["O", "8n", 0, 0.2031, 0.2772]], "relaxed_in": "r²SCAN+U (U = 1.7 eV on Mn)", "before_relaxation": {"source": "a calculated one from the Alexandria database", "space_group": "Cmmm", "cell": {"a": 6.62, "b": 6.96, "c": 6.455}, "sites": [["Pb", "2a", 0, 0, 0], ["Mn", "4l", 0, 0.5, 0.2534], ["Os", "2d", 0, 0, 0.5], ["O", "4g", 0.3259, 0, 0], ["O", "4h", 0.2895, 0, 0.5], ["O", "8n", 0, 0.1891, 0.2869]]}}, "values": {"formation_energy_eV_per_atom": -1.487, "energy_above_hull_meV_per_atom": 87, "band_gap_eV": 0.0, "states_at_fermi_level_per_eV_per_atom": 0.17, "unenhanced_sommerfeld_coefficient_mJ_per_K2_per_mol_of_atoms": 0.39, "density_g_per_cm3": 7.88, "volume_Å3_per_atom": 11.15, "magnetic_order": "antiferromagnetic", "kind_of_order_is_decided_in_this_method": true, "net_moment_μB_per_formula_unit": 0.0, "formation_energy_with_spin_orbit_eV_per_atom": -1.469, "band_gap_with_spin_orbit_eV": 0.0, "states_at_fermi_level_with_spin_orbit_per_eV_per_atom": 0.16, "dimensions_of_bonding": 3, "is_polar": false, "nearest_neighbours_Å": {"Os–O": 1.87, "Mn–O": 1.9, "Pb–O": 2.09}, "neighbours": {"Pb": "6 O (2 at 2.09 and 4 at 2.22 Å) [PbO₆ octahedron, angles 72 to 108°]", "Mn": "6 O (2 at 1.90, 2 at 2.02 and 2 at 2.09 Å) [MnO₆ octahedron, angles 69 to 105°]", "Os": "6 O (2 at 1.87 and 4 at 1.94 Å) [OsO₆ octahedron, angles 84 to 96°]", "O1": "2 Mn at 2.02 Å and 1 Pb at 2.09 Å", "O2": "1 Os at 1.87 Å and 2 Mn at 2.09 Å", "O3": "1 Mn at 1.90 Å, 1 Os at 1.94 Å (Mn–O–Os 136°) and 1 Pb at 2.22 Å"}, "shortest_distances_of_other_pairs_Å": {"Mn–Mn": 3.18, "Pb–Os": 3.25, "Mn–Os": 3.56, "Pb–Mn": 3.59}, "lowest_mixture_of_other_formulas": [{"formula": "PbMn8O16", "space_group": "P1", "share_of_atoms": 0.521, "formation_energy_eV_per_atom": -1.86, "structure_is_from": "the Materials Project"}, {"formula": "PbOsO4", "space_group": "P2_1/c", "share_of_atoms": 0.375, "formation_energy_eV_per_atom": -1.296, "structure_is_by_analogy": true}, {"formula": "OsO4", "space_group": "C2/c", "share_of_atoms": 0.104, "formation_energy_eV_per_atom": -1.141, "structure_is_from": "the Materials Project"}], "energy_above_that_mixture_meV_per_atom": 87}, "notes_on_the_results": {"notes": ["Through its 6 O, Pb shares edges with 2 Os, and corners with 8 Mn. Through its 6 O, Mn shares edges with 2 Mn, and corners with 4 Pb and 4 Os. Through its 6 O, Os shares edges with 2 Pb, and corners with 8 Mn.", "Occupations of the d shells' natural orbitals, out of 1 for each spin, with U = 1.7 eV on Mn: Mn, majority 0.99 × 3, 0.84, 0.54 and minority 0.23, 0.18, 0.10, 0.09, 0.04.", "The electrons with a U may settle in several states, and this is the lowest that a search found in this cell.", "The crystal comes out as a metal with its U, which suits insulators: a U favours moments, and an order of charges or orbitals that would open a gap can be missed."]}, "run_times": {"relaxation_and_ground_state": ["The learned potential PET-OMat, first guess at the structure, which DFT may not use (12 atoms): 11 s on 4 vCPUs (AMD EPYC).", "Our DFT code, r²SCAN+U single point, 13 runs (spin-polarised): from 8 s (24 atoms, 3×3×3 k-mesh, light settings) to 32 s (12 atoms, 192 k-points, light settings) on 4 vCPUs (Intel Xeon), summing to 4.3 min.", "Our DFT code, r²SCAN+U single point, 11 runs (spin-polarised): from 13 s (24 atoms, 96 k-points, light settings) to 48 s (24 atoms, 128 k-points, light settings) on 16 vCPUs (Intel Xeon), summing to 4.3 min.", "Our DFT code, r²SCAN+U search for the lowest filling of the orbitals, 2 runs (3×3×3 k-mesh, spin-polarised, light settings): 10 s (12 atoms) and 19 s (24 atoms) on 4 vCPUs (Intel Xeon).", "Our DFT code, r²SCAN+U relaxation, 4 runs (spin-polarised): from 9 s (12 atoms, 256 k-points, 2 steps) to 46 s (24 atoms, 128 k-points, 6 steps) on 16 vCPUs (Intel Xeon), summing to 2.0 min.", "Our DFT code, r²SCAN+U single point, 2 runs (24 atoms, 96 k-points, spin-polarised, light settings): 22 to 32 s each on 16 vCPUs (Intel Xeon).", "Our DFT code, r²SCAN+U single point with band energies (24 atoms, 320 k-points, bands at 174 k-points, spin-polarised): 42 s on 16 vCPUs (Intel Xeon).", "Our DFT code, r²SCAN+U single point with density of states (24 atoms, 5×5×5 k-mesh, 10×10×10 k-mesh for the density of states, spin-polarised): 30 s on 16 vCPUs (Intel Xeon).", "Our DFT code, r²SCAN+U+SOC single point with density of states (24 atoms, 5×5×5 k-mesh, 10×10×10 k-mesh for the density of states): 3.6 min on 16 vCPUs (Intel Xeon).", "Together these used 3.5 vCPU-hours."]}}